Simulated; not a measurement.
{"formula": "C22H42Cl4N4Pd", "space_group": "C2/m", "property": "relaxed structure and formation energy", "method": {"name": "r²SCAN+rVV10", "program": "dft", "known_error": "On molecular and organic crystals with hydrogen in our tests, none with a Hubbard U, it put 14 formation energies 0.1 eV per atom below their measured enthalpies, and made volumes 5% too small, on average. Its competing phases and elements may have used any of our builds. Put on one zero, their energies agreed within 0.13 meV per atom in nine of ten, but about one magnetic run in fifty ended in another state."}, "notes": ["The hull is built from a list of measured and predicted phases of these elements, in the same method. Most of those were relaxed by a learned potential and then loosely by DFT, which in a few left the potential's cell as it was.", "In our tests the cohesive energies of 22 transition metals missed by 0.4 eV per atom on average, and a compound carries its elements' errors in proportion.", "The formation energy leaves out zero-point energy, which matters with so much hydrogen.", "The cohesive energy is relative to free atoms, and not to free molecules.", "An organic compound can lie far above the hull and still keep, since its bonds change only over high barriers.", "The groups are judged by their atoms' distances, and leave out bonds to metals.", "A label such as N1 counts that element's sites, in the structure's order.", "The formation energy is relative to N₂ molecules, H₂ molecules, fcc Pd (ferromagnetic in r²SCAN+rVV10, unlike the real metal; the moments lower that metal by about 10 meV per Pd atom), graphite and Cl₂ molecules.", "Our list of phases has no other structure of this formula, so none was compared.", "In a crystal of molecules, the gap in r²SCAN+rVV10 was typically 35 to 45% narrower than by G₀W₀ in our tests."], "values": {"formation_energy_eV_per_atom": -0.218, "energy_above_hull_meV_per_atom": 129, "cohesive_energy_eV_per_atom": 4.28, "band_gap_eV": 2.23, "gap_is_direct": true, "least_direct_gap_eV": 2.23, "density_g_per_cm3": 1.52, "volume_Å3_per_atom": 9.15, "magnetic_order": "none", "covalent_groups_of_non_metals_per_formula_unit": {"C11H21N2": 2}, "dimensions_of_bonding": 0, "is_polar": false, "nearest_neighbours_Å": {"H–C": 1.07, "N–C": 1.33, "Pd–Cl": 2.32}, "neighbours": {"N1 and N2": "3 C at 1.33 to 1.49 Å", "H1, H2, H3, H4, H5, H6, H7, H8, H9, H10, H11, H12 and H13": "1 C at 1.07 to 1.09 Å", "Pd": "4 Cl at 2.32 Å [PdCl₄ square]", "C1 and C3": "1 H at 1.07 to 1.08 Å, 1 C at 1.35 Å and 1 N at 1.38 Å (C–C–N 107 to 108°)", "C2 and C6": "1 N at 1.49 Å and 3 C at 1.52 to 1.53 Å", "C4, C7, C8 and C9": "3 H at 1.09 Å and 1 C at 1.52 to 1.53 Å", "C5": "1 H at 1.07 Å and 2 N at 1.33 Å (N–C–N 109°)", "Cl": "1 Pd at 2.32 Å"}, "lowest_mixture_of_other_formulas": [{"formula": "CH4", "space_group": "I-43m", "share_of_atoms": 0.445, "formation_energy_eV_per_atom": -0.258, "structure_is_from": "the Materials Project"}, {"formula": "NH4Cl", "space_group": "P-43m", "share_of_atoms": 0.329, "formation_energy_eV_per_atom": -0.706, "structure_is_from": "the Materials Project"}, {"formula": "C", "share_of_atoms": 0.212}, {"formula": "Pd", "share_of_atoms": 0.014}], "energy_above_that_mixture_meV_per_atom": 129}, "structure": {"cell": {"a": 17.115, "b": 9.28, "c": 10.402, "beta": 126.04}, "sites": [["N", "4i", 0.212, 0, 0.7009], ["N", "4i", 0.3062, 0, 0.6257], ["H", "4i", 0.0767, 0, 0.4671], ["H", "4i", 0.1952, 0, 0.3718], ["H", "4i", 0.2319, 0, 0.0453], ["H", "4i", 0.366, 0, 0.8735], ["H", "4i", 0.4545, 0, 0.2104], ["H", "8j", 0.0112, 0.403, 0.1403], ["H", "8j", 0.0494, 0.3625, 0.4653], ["H", "8j", 0.0548, 0.1403, 0.6333], ["H", "8j", 0.0857, 0.1389, 0.829], ["H", "8j", 0.1084, 0.2689, 0.3963], ["H", "8j", 0.1595, 0.2317, 0.7878], ["H", "8j", 0.1773, 0.3599, 0.5824], ["H", "8j", 0.1956, 0.4038, -0.0037], ["Pd", "2a", 0, 0, 0], ["C", "4i", 0.1542, 0, 0.5371], ["C", "4i", 0.175, 0, 0.8001], ["C", "4i", 0.2129, 0, 0.4898], ["C", "4i", 0.2601, 0, 0.9745], ["C", "4i", 0.304, 0, 0.7517], ["C", "4i", 0.3932, 0, 0.6257], ["C", "4i", 0.4841, 0, 0.7957], ["C", "8j", 0.1115, 0.364, 0.4607], ["C", "8j", 0.1148, 0.1362, 0.7595], ["Cl", "8j", 0.1189, 0.1766, 0.1222]], "relaxed_in": "r²SCAN+rVV10", "before_relaxation": {"source": "a measured one from the Crystallography Open Database", "space_group": "C2/m", "cell": {"a": 17.354, "b": 9.417, "c": 10.526, "beta": 125.9}, "sites": [["N", "4i", 0.2139, 0, 0.7012], ["N", "4i", 0.3042, 0, 0.621], ["H", "4i", 0.0907, 0, 0.4788], ["H", "4i", 0.1925, 0, 0.3866], ["H", "4i", 0.2416, 0, 0.0374], ["H", "4i", 0.3563, 0, 0.8482], ["H", "4i", 0.468, 0, 0.2197], ["H", "8j", 0.0189, 0.4171, 0.1614], ["H", "8j", 0.0626, 0.3614, 0.4707], ["H", "8j", 0.0655, 0.135, 0.6523], ["H", "8j", 0.0964, 0.1377, 0.8273], ["H", "8j", 0.1167, 0.2817, 0.416], ["H", "8j", 0.1578, 0.2175, 0.786], ["H", "8j", 0.1727, 0.3686, 0.5717], ["H", "8j", 0.1978, 0.4168, 0.0022], ["Pd", "2a", 0, 0, 0], ["C", "4i", 0.156, 0, 0.5394], ["C", "4i", 0.1795, 0, 0.8034], ["C", "4i", 0.2117, 0, 0.4891], ["C", "4i", 0.2642, 0, 0.9735], ["C", "4i", 0.3039, 0, 0.7466], ["C", "4i", 0.3897, 0, 0.6189], ["C", "4i", 0.479, 0, 0.7844], ["C", "8j", 0.116, 0.3656, 0.4669], ["C", "8j", 0.12, 0.1338, 0.7641], ["Cl", "8j", 0.1165, 0.1734, 0.1193]]}}, "measured": ["Measured at 150 K: a = 17.354 Å, b = 9.417 Å, c = 10.526 Å and β = 125.90° (Serpell et al., Dalton transactions, 2013; COD 7020782). The relaxed volume is 4.1% smaller. In the measured cell, the relaxed fractional coordinates put every atom but H within 0.10 Å of its measured place, and every H within 0.23 Å. A measured place of H is often rough, above all where it was found with X-rays, which hardly see H and put it too near the atom that it is bonded to."], "notes_on_the_results": {"notes": ["DFT reaches this structure both by itself and after a learned potential has taken the relaxation's first steps. No distortion of lower symmetry was looked for, except any that an order of spins or orbitals brings, so the crystal may be unstable against one.", "The strongest bonds, judged by their lengths, form separate C₁₁H₂₁N₂ and PdCl₄ groups, and the shortest contact between those is H–H at 2.19 Å. That joins two of one kind of part, and not parts of different kinds. Between atoms other than H it is C–Cl at 3.23 Å.", "No moments survive from a start with parallel spins.", "The band gap is direct, at the zone-boundary point k = (0, 0, 0.5). The conduction bands are as low at the zone-boundary point k = (1, 0, 0), to within 0.01 eV. Here k is in the reciprocal axes of the conventional cell."]}, "run_times": {"relaxation_and_ground_state": ["The learned potential PET-MAD, first guess at the structure, which DFT may not use (73 atoms): 53 s on 4 vCPUs (AMD EPYC).", "r²SCAN+rVV10 single point, 2 runs (73 atoms, 16 k-points, spin-polarised): 9 to 14 s each on 16 vCPUs (AMD EPYC).", "r²SCAN+rVV10 relaxation, 3 runs (73 atoms): from 18 s (16 k-points, 8 steps) to 51 s (16 k-points, 11 steps) on 16 vCPUs, summing to 90 s.", "r²SCAN+rVV10 single point with band energies, 2 runs (73 atoms, 16 k-points): 20 s (bands at 59 k-points) and 23 s (bands at 69 k-points) on 16 vCPUs.", "Together these used 45 vCPU-minutes."]}}